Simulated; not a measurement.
{"formula": "Zr5Ag", "space_group": "P4/mmm", "property": "relaxed structure and formation energy", "method": {"name": "r²SCAN", "program": "dft", "known_error": "On alloys and other crystals with few anions or none in our tests, it missed measured formation enthalpies by 0.05 eV per atom and volumes by 1.5% on average. Its competing phases and elements may have used any of our builds. Put on one zero, their energies agreed within 0.13 meV per atom in nine of ten, but about one magnetic run in fifty ended in another state."}, "notes": ["A learned potential took the relaxation's first steps, and DFT finished it. No distortion of lower symmetry was looked for, except any that an order of spins or orbitals brings, so the crystal may be unstable against one.", "The hull is built from a list of measured and predicted phases of these elements, in the same method. Most of those were relaxed by a learned potential and then loosely by DFT, which in a few left the potential's cell as it was.", "In our tests the cohesive energies of 22 transition metals missed by 0.4 eV per atom on average, and a compound carries its elements' errors in proportion.", "The states at the Fermi level are averaged over about 0.1 eV.", "A label such as Zr1 counts that element's sites, in the structure's order.", "The formation energy is relative to ω-Zr (lower in r²SCAN than its usual form) and fcc Ag.", "Our list of phases has no other structure of this formula, so none was compared."], "values": {"formation_energy_eV_per_atom": -0.011, "energy_above_hull_meV_per_atom": 38, "cohesive_energy_eV_per_atom": 5.23, "band_gap_eV": 0.0, "states_at_fermi_level_per_eV_per_atom": 1.06, "unenhanced_sommerfeld_coefficient_mJ_per_K2_per_mol_of_atoms": 2.5, "density_g_per_cm3": 7.02, "volume_Å3_per_atom": 22.22, "magnetic_order": "none", "dimensions_of_bonding": 3, "is_polar": false, "nearest_neighbours_Å": {"Zr–Ag": 3.03, "Zr–Zr": 3.16}, "neighbours": {"Zr1": "12 Zr at 3.21 Å [cuboctahedron]", "Zr2": "4 Ag at 3.03 Å and 8 Zr (4 at 3.16 and 4 at 3.21 Å) [cuboctahedron]", "Zr3": "12 Zr (4 at 3.16 and 8 at 3.21 Å) [cuboctahedron]", "Ag": "8 Zr at 3.03 Å and 4 Ag at 3.21 Å [cuboctahedron]"}, "lowest_mixture_of_other_formulas": [{"formula": "Zr2Ag", "space_group": "I4/mmm", "share_of_atoms": 0.5, "formation_energy_eV_per_atom": -0.097, "structure_is_from": "the Materials Project"}, {"formula": "Zr", "share_of_atoms": 0.5}], "energy_above_that_mixture_meV_per_atom": 38}, "structure": {"cell": {"a": 3.21, "c": 12.937}, "sites": [["Zr", "1a", 0, 0, 0], ["Zr", "2g", 0, 0, 0.345], ["Zr", "2h", 0.5, 0.5, 0.1755], ["Ag", "1d", 0.5, 0.5, 0.5]], "relaxed_in": "r²SCAN", "before_relaxation": {"source": "a calculated one from the Alexandria database", "space_group": "P4/mmm", "cell": {"a": 3.203, "c": 13.042}, "sites": [["Zr", "1a", 0, 0, 0], ["Zr", "2g", 0, 0, 0.3426], ["Zr", "2h", 0.5, 0.5, 0.1733], ["Ag", "1d", 0.5, 0.5, 0.5]]}}, "notes_on_the_results": {"notes": ["The relaxed crystal is itself among the listed phases, one from Alexandria.", "No lower state came from starting with parallel or opposed spins."]}, "run_times": {"relaxation_and_ground_state": ["The learned potential PET-MAD, first guess at the structure, which DFT may not use (6 atoms): 12 s on 4 vCPUs (AMD EPYC).", "r²SCAN single point, 16 runs: from 8 s (6 atoms, 256 k-points, light settings) to 28 s (12 atoms, 128 k-points, spin-polarised, light settings) on 4 vCPUs (AMD EPYC), summing to 4.3 min.", "r²SCAN relaxation (6 atoms, 256 k-points, 5 steps): 14 s on 4 vCPUs (AMD EPYC).", "r²SCAN single point with band energies (6 atoms, 324 k-points, bands at 175 k-points): 16 s on 4 vCPUs (AMD EPYC).", "Together these used 20 vCPU-minutes."]}}